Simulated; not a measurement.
{"formula": "Mg2Pd4AuBi", "space_group": "R-3m", "property": "Bader charges", "method": {"name": "r²SCAN, with Bader's analysis of the density", "program": "our DFT code", "known_error": "In our tests on over 100 crystals, our DFT code's and VASP's mean charges of an element differed by 0.01 e in the median, and by about 0.3 e at most, in perchlorates, where our DFT code's match a calculation with all the electrons."}, "notes": ["A Bader charge is not an oxidation state: in a salt it's usually smaller, and in an alloy it also counts how the atoms share the space.", "Our own script averages the atoms' charges, and gives any maximum of the density on a bond between two like atoms of a non-metal or metalloid to those atoms.", "Electrons between the atoms, as in an electride, count as an atom's unless the density has a maximum there.", "The values leave out spin–orbit coupling."], "structure": {"cell": {"a": 4.553, "c": 22.81}, "sites": [["Mg", "6c", 0, 0, 0.2584], ["Pd", "6c", 0, 0, 0.1217], ["Pd", "6c", 0, 0, 0.3761], ["Au", "3a", 0, 0, 0], ["Bi", "3b", 0, 0, 0.5]], "relaxed_in": "r²SCAN", "starting_structure": "a calculated one from the Alexandria database"}, "values": {"mean_charges_e": {"Mg": 1.61, "Pd": -0.71, "Au": -0.57, "Bi": 0.21}, "mean_basin_volumes_Å3": {"Mg": 5.8, "Pd": 20.6, "Au": 20.6, "Bi": 22.0}}, "ground_state": {"method": "r²SCAN", "program": "our DFT code", "energy_above_hull_meV_per_atom": 62, "magnetic_order": "none"}, "run_times": {"this_property": ["Our DFT code, r²SCAN single point with Bader charges (8 atoms, 864 k-points): 17 s on 4 vCPUs (AMD EPYC)."]}}